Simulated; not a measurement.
{"formula": "Zn2SeS", "space_group": "P-4m2", "property": "vacancy", "of": {"defect": "Zn vacancy", "charge": 0}, "method": {"name": "r²SCAN supercell, relaxed in a fixed cell", "program": "dft", "known_error": "In 25 pure metals the vacancy's energy was 0.3 eV from the measured one on average and up to 1.1 eV off, and five vacancies other than O's in compounds with a gap were 0.2 to 1.1 eV too low; no alloy or metallic compound was checked, and of magnetic compounds only two oxides, whose O vacancies were 0.3 and 0.9 eV too high."}, "notes": ["It is in a supercell of 64 atoms that repeats every 11.1 Å.", "In the compound the chemical potential of Zn is at most its element's, and wherever it is lower, the vacancy costs less by as much.", "A hybrid might put the form with bonded anions lowest, since a functional without exact exchange favours holes that are spread out. HSE with 34.5% exact exchange and spin–orbit coupling puts the Te–Te pair of CdTe's Cd vacancy 0.52 eV under the tetrahedral form (Kavanagh et al., arXiv:2103.00984).", "This functional tends to spread holes that may really be localised, with a distortion and a deep level, and no starting structure was made to localise a single one.", "Only the neutral defect was calculated, though in a crystal with a gap a charged one may cost less.", "The remaining notes are on the crystal's structure and ground state.", "The gap in r²SCAN is typically 20 to 30% too narrow, by our tests."], "values": {"formation_energy_with_its_atom_put_in_its_element_eV": 4.04, "the_same_with_no_atom_moved_eV": 4.3, "element_as": "hcp Zn (space group P6_3/mmc)", "change_of_net_moment_muB": 0.0}, "structure": {"cell": {"a": 3.909, "c": 5.527}, "sites": [["Zn", "2g", 0, 0.5, 0.2629], ["Se", "1a", 0, 0, 0], ["S", "1c", 0.5, 0.5, 0.5]], "relaxed_in": "r²SCAN", "starting_structure": "a calculated one from the Materials Project"}, "ground_state": {"method": "r²SCAN", "program": "dft", "energy_above_hull_meV_per_atom": 10, "magnetic_order": "none"}, "notes_on_the_results": {"notes": ["Relaxing moves the nearest atoms: 2 S by 0.01 Å inwards; 2 Se by 0.16 Å inwards.", "The crystal's gap in r²SCAN is 2.16 eV, and the vacancy leaves 2.0 holes in the valence band or near it. Electrons or holes crowd the band of so small a cell, and an estimate of that, 0.03 eV, has been taken off the energy.", "A learned potential (PET-OMat) gave DFT its first guess, and found no other low minimum by pushing the atoms around this vacancy. Three further starting structures for DFT had a new bond between two of the vacancy's anions. Those gave no clearly lower form. Also relaxed: the same site from a starting structure with bonded anions, 0.02 eV higher (its largest move is Se's 0.74 Å and its shortest new contact is Se–Se at 2.43 Å); the same site from a starting structure with bonded anions, 0.40 eV higher (its largest move is Se's 0.86 Å and its shortest new contact is S–Se at 2.29 Å); the same site from a starting structure with bonded anions, 0.68 eV higher (its largest move is S's 0.90 Å and its shortest new contact is S–S at 2.13 Å)."]}, "run_times": {"this_property": ["The learned potential PET-OMat, relaxations of a supercell with a vacancy (63 atoms, 1 defect position): 23 s on 16 vCPUs (Intel Xeon).", "r²SCAN relaxation in a fixed cell, 5 runs (9 k-points): from 39 s (63 atoms, 4 steps) to 68 s (63 atoms, 7 steps) on 16 vCPUs (AMD EPYC), summing to 4.3 min.", "r²SCAN single point, 11 runs (63 atoms): from 32 s (16 k-points) to 85 s (9 k-points, spin-polarised) on 16 vCPUs (AMD EPYC), summing to 10 min.", "r²SCAN single point, 2 runs (4 atoms): 5 s (144 k-points) and 7 s (256 k-points) on 4 vCPUs (AMD EPYC).", "Together these used 4.0 vCPU-hours.", "Its runs, timed or not, include those on the perfect crystal, but not any shared ones behind its element's energy."]}}